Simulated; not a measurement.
{"formula": "Sc5Al2Sb", "space_group": "I4/mcm", "property": "Bader charges", "method": {"name": "r²SCAN, with Bader's analysis of the density", "program": "our DFT code", "known_error": "In our tests on over 100 crystals, our DFT code's and VASP's mean charges of an element differed by 0.01 e in the median, and by about 0.3 e at most, in perchlorates, where our DFT code's match a calculation with all the electrons."}, "notes": ["Sites are numbered by element in the order of the structure's list, and are given only where an element's atoms differ by 0.05 e or more.", "A Bader charge is not an oxidation state: in a salt it's usually smaller, and in an alloy it also counts how the atoms share the space.", "Our own script averages the atoms' charges, and gives any maximum of the density on a bond between two like atoms of a non-metal or metalloid to those atoms.", "Electrons between the atoms, as in an electride, count as an atom's unless the density has a maximum there.", "The values leave out spin–orbit coupling."], "structure": {"cell": {"a": 7.656, "c": 11.921}, "sites": [["Sc", "4c", 0, 0, 0], ["Sc", "16l", 0.1565, 0.6565, 0.1482], ["Al", "8h", 0.3617, 0.8617, 0], ["Sb", "4a", 0, 0, 0.25]], "relaxed_in": "r²SCAN", "starting_structure": "a calculated one from the Alexandria database"}, "values": {"mean_charges_e": {"Sc": 1.21, "Al": -1.99, "Sb": -2.1}, "charges_of_unlike_sites_e": {"Sc1": 1.38, "Sc2": 1.17}, "mean_basin_volumes_Å3": {"Sc": 14.5, "Al": 31.5, "Sb": 39.0}}, "ground_state": {"method": "r²SCAN", "program": "our DFT code", "energy_above_hull_meV_per_atom": 35, "magnetic_order": "none"}, "run_times": {"this_property": ["Our DFT code, r²SCAN single point with Bader charges (16 atoms, 245 k-points): 53 s on 4 vCPUs (AMD EPYC)."]}}